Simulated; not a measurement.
{"formula": "AsSe6IF6", "space_group": "P2/c", "property": "band gap", "method": {"name": "HSE06, without phonons or spin–orbit coupling, but for the values that name the coupling", "program": "dft", "known_error": "In our tests on 150 semiconductors to which it gave 1 to 4 eV, HSE06 missed the measured gap by 0.3 eV on average, and was up to about 1 eV too narrow in ionic ones."}, "notes": ["HSE06's band edges were sought on its k-mesh, at points where the ground state's bands lie at or near their edges, and where its own levels pointed to a narrower gap. So a place that symmetry doesn't fix is usually taken from those bands, and is only rough.", "The change that spin–orbit coupling makes to the gap is from HSE06 made self-consistent with it.", "Coordinates of k are in the reciprocal axes of the conventional cell."], "values": {"band_gap_eV": 2.3, "gap_type": "indirect", "valence_top_at": "near k = (0.33, 0, −0.33)", "conduction_bottom_at": "zone-boundary point k = (0.5, 0.5, 0)", "least_direct_gap_eV": 2.37, "least_direct_gap_at": "zone-boundary point k = (0.5, 0.5, 0)", "band_gap_with_spin_orbit_eV": 2.29, "least_direct_gap_with_spin_orbit_eV": 2.36}, "structure": {"cell": {"a": 8.993, "b": 6.889, "c": 11.543, "beta": 120.6}, "sites": [["As", "2a", 0, 0, 0], ["Se", "4g", 0.2277, 0.4255, 0.3794], ["Se", "4g", 0.3247, 0.2491, 0.8862], ["Se", "4g", 0.442, 0.236, 0.3843], ["I", "2f", 0.5, 0.7304, 0.25], ["F", "4g", 0.0597, 0.2185, 0.5884], ["F", "4g", 0.0641, 0.0869, 0.3909], ["F", "4g", 0.2068, 0.094, 0.1049]], "relaxed_in": "r²SCAN+rVV10", "starting_structure": "a measured one from the Crystallography Open Database"}, "ground_state": {"method": "r²SCAN+rVV10", "program": "dft", "energy_above_hull_meV_per_atom": 0, "band_gap_eV": 1.72, "band_gap_with_spin_orbit_eV": 1.71, "magnetic_order": "none"}, "run_times": {"this_property": ["HSE06 single point with band energies (28 atoms, 18 k-points, bands at 10 k-points): 55 s on 32 vCPUs (AMD EPYC).", "HSE06 single point with band energies (28 atoms, 8 k-points, bands at 3 k-points): 39 s on 16 vCPUs (AMD EPYC).", "HSE06+SOC single point with band energies (28 atoms, 8 k-points, bands at 3 k-points): 3.8 min on 32 vCPUs (AMD EPYC).", "Together these used 2.7 vCPU-hours."]}}